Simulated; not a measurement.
{"formula": "InSb2Se4Br", "space_group": "C2/m", "property": "an insulator's quasiparticle gap, as photoemission measures it", "method": {"name": "G₀W₀, starting from the crystal as relaxed in r²SCAN+rVV10", "program": "dft", "settings": {"start": "PBE"}, "as_run": ["G₀W₀ from PBE, by the DFT code, on the structure that r²SCAN+rVV10 relaxed in the DFT code, with the screening's full dependence on frequency and without spin–orbit coupling or phonons."], "by_quantity": ["band gap, least direct gap: G₀W₀ from PBE"], "in_general": "One step of many-body perturbation theory corrects a starting functional's band edges for screened exchange and correlation. Excitons, phonons and spin–orbit coupling, which usually lower absorption edges, are left out. Started from r²SCAN it averaged 0.1 eV above 24 simple solids' measured gaps, and started from HSE06 0.3, scattering by 0.2. From r²SCAN, shallow filled d levels left gaps too narrow, by 1.4 eV in CuCl and 0.5 in ZnO, probably partly because our basis is incomplete. The DFT code calculates the quasiparticle levels. Our own scripts extrapolate them in plane waves and k-points, interpolate the corrections onto the crystal's denser bands, and for heavy atoms may estimate spin–orbit coupling from its effect in r²SCAN.", "caveats": ["One step of GW depends on its start. From PBE it usually leaves gaps too narrow, most with shallow filled d levels, or where it more than doubles PBE's gap."]}, "notes": ["G₀W₀ from PBE, by the DFT code, on the structure that r²SCAN+rVV10 relaxed in the DFT code, with the screening's full dependence on frequency and without spin–orbit coupling or phonons."], "caution": "Some of these results are doubtful; see the notes after them.", "values": {"band_gap_by_G₀W₀_from_PBE_in_eV": 1.58, "least_direct_gap_by_G₀W₀_from_PBE_in_eV": 1.68, "excess_of_the_least_direct_gap_over_the_band_gap_by_G₀W₀_from_PBE_in_eV": 0.1}, "structure": {"cell": {"a": 20.929, "b": 4.005, "c": 12.056, "beta": 118.65}, "sites": [["In", "4i", 0.1636, 0, 0.4394], ["Sb", "4i", 0.2038, 0, 0.0933], ["Sb", "4i", 0.4523, 0, 0.2222], ["Se", "4i", 0.0381, 0, 0.2162], ["Se", "4i", 0.1798, 0, 0.8594], ["Se", "4i", 0.2877, 0, 0.6556], ["Se", "4i", 0.4015, 0, 0.9768], ["Br", "4i", 0.395, 0, 0.4669]], "relaxed_in": "r²SCAN+rVV10", "starting_structure": "a measured one from the Crystallography Open Database"}, "notes_on_the_results": {"notes": ["Band gap by G₀W₀: 1.58 eV, indirect, from a point near k = (0.5, 0, 0.11) to a point near k = (0.67, 0, −0.5). At their nearest, the two edges' k-points lie 0.26 Å⁻¹ apart. The least direct gap is 1.68 eV, at a point near k = (0.52, 0, 0.04). Here k is in the reciprocal axes of the conventional cell.", "In PBE, G₀W₀'s two edge states lie 1.04 eV apart. With bare exact exchange in place of PBE's exchange and correlation they would lie 5.9 eV apart, so screening takes back 4.3 eV. The quasiparticles' weights Z are 0.74 at the top and 0.77 at the bottom.", "Convergence: 15 k-points, with the screening and the empty bands cut off at 100 eV, give an unconverged 1.49 eV. Extrapolating the mesh, from 3 and 15 points, changes that by −0.02 eV. Extrapolating the basis, by runs with harder PAW files and cutoffs of up to 260 eV on a coarser mesh, and by a remainder that is fitted to higher cutoffs in small cells, changes it by +0.12 eV. An edge lies between the mesh's points, where the correction is interpolated. The numerical error is about ±0.07 eV, mostly from the basis.", "Spin–orbit coupling narrows r²SCAN's gap by 0.07 eV."], "on_the_method": {"caveats": ["An edge lies between the mesh's points, where the correction is interpolated. The numerical error is about ±0.07 eV, mostly from the basis."], "uncertainty_of_the_calculation": {"band gap": "0.07 eV"}}}, "run_times": {"this_calculation": ["G₀W₀@PBE quasiparticle energies with their ground state, 2 runs (16 atoms, 3 k-points): 92 s (1,121 bands, 100 eV screening cutoff) and 3.1 min (1,227 bands, 105 eV screening cutoff) on 4 vCPUs (AMD EPYC).", "G₀W₀@PBE quasiparticle energies with their ground state, 2 runs (16 atoms): 4.8 min (3 k-points, 2,278 bands, 165 eV screening cutoff) and 5.3 min (15 k-points, 1,121 bands, 100 eV screening cutoff) on 16 vCPUs (AMD EPYC).", "G₀W₀@PBE quasiparticle energies with their ground state (16 atoms, 3 k-points, 4,365 bands, 260 eV screening cutoff): 12 min on 60 vCPUs (AMD EPYC).", "r²SCAN+rVV10 single point with band energies (16 atoms, 24 k-points, bands at 3 k-points): 15 s on 4 vCPUs (Intel Xeon).", "r²SCAN single point (16 atoms, 24 k-points): 8 s on 4 vCPUs (AMD EPYC).", "r²SCAN single point (16 atoms, 81 k-points): 7 s on 16 vCPUs (AMD EPYC).", "r²SCAN single point with band energies, 2 runs (16 atoms, 24 k-points): 10 s (bands at 65 k-points) and 12 s (bands at 33 k-points) on 16 vCPUs.", "r²SCAN single point with band energies (16 atoms, 24 k-points, bands at 3 k-points): 15 s on 4 vCPUs (Intel Xeon).", "r²SCAN+SOC single point with band energies (16 atoms, 24 k-points, with a search for the band edges over many further k-points): 31 s on 16 vCPUs (AMD EPYC).", "Together these used 15 vCPU-hours."]}}